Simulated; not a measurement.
{"formula": "SrClF", "space_group": "P4/nmm", "property": "point defect", "of": {"defect": "Cl vacancy"}, "method": {"name": "HSE06 supercell at one k-point, with the atoms held where r²SCAN left them after a search in PBEsol, and corrected for its size", "program": "VASP 6.6.1, with our DFT code for the band gap and the permittivities, and pydefect 0.10.1 for the correction", "known_error": "Seven anion vacancies' levels were 0.5 eV from measured ones on average."}, "notes": ["Charges from +1 to −1 were calculated, in a supercell of 48 atoms whose images lie 10.8 Å apart. There, at one mean-value k-point, away from Γ, VASP relaxed six defect structures with PBEsol, and then, with r²SCAN, the best at each charge that the defect held. A relaxation stops, often at its first step in the second functional, once it is predicted to gain under 4 meV more in the first or 8 meV in the second, and that gain is counted. One that runs out of steps may have up to 50 meV left. The size correction (after Kumagai and Oba) uses a static permittivity of 8.1.", "The remaining notes are on the crystal's structure and ground state.", "The gap of a halide in r²SCAN is typically 25 to 35% too narrow, by our tests."], "caution": "Some of these results are doubtful; see the notes after them.", "values": {"host_band_gap_eV": 7.37, "stable_charges": [1, 0, -1], "transition_levels": [{"charges": "+1/0", "above_valence_band_eV": 5.65, "below_conduction_band_eV": 1.72}, {"charges": "0/-1", "above_valence_band_eV": 6.56, "below_conduction_band_eV": 0.8}]}, "structure": {"origin_choice": 2, "cell": {"a": 4.124, "c": 6.98}, "sites": [["Sr", "2c", 0.25, 0.25, 0.2002], ["Cl", "2c", 0.25, 0.25, 0.6453], ["F", "2a", 0.75, 0.25, 0]], "relaxed_in": "r²SCAN", "starting_structure": "a measured one from the Crystallography Open Database"}, "ground_state": {"method": "r²SCAN", "program": "our DFT code", "energy_above_hull_meV_per_atom": 0, "magnetic_order": "none"}, "notes_on_the_results": {"notes": ["VASP then ran HSE06 on three of the defect's structures and on the perfect cell, with the atoms held. Those are the states that were stable in r²SCAN or might become so, and the hybrid hasn't tested any other charge. The valence-band top is the perfect cell's highest level, moved by r²SCAN's step from its k-point to the true top, and the gap of 7.4 eV is HSE06's by our DFT code.", "As the Fermi level rises through the gap, the defect's charge goes from +1 to 0, then −1. (+1/0) lies 5.65 eV above the valence-band top and 1.72 eV below the conduction-band bottom. (0/−1) lies 6.56 eV above the valence-band top and 0.80 eV below the conduction-band bottom.", "Counting from the valence-band top, the study from r²SCAN's energies, in the same gap, has (+1/0) at 5.53 eV; (0/−1) at 6.60 eV.", "At a charge of +1, its 5 nearest Sr (at first 3.11 Å away) move about 0.15 Å outwards, its 4 nearest F (at first 3.22 Å away) move about 0.15 Å inwards, and its 4 nearest Cl (at first 3.55 Å away) move about 0.2 Å inwards. At a charge of 0, with one unpaired electron and 59% of the atoms' spin on five Sr, its 5 nearest Sr (at first 3.11 Å away) move by under 0.05 Å on average, its 4 nearest F (at first 3.22 Å away) move by under 0.05 Å on average, and its 4 nearest Cl (at first 3.55 Å away) move about 0.05 Å inwards. At a charge of −1, its 5 nearest Sr (at first 3.11 Å away) move about 0.15 Å inwards, its 4 nearest F (at first 3.22 Å away) move about 0.05 Å outwards, and its 4 nearest Cl (at first 3.55 Å away) move about 0.05 Å outwards.", "HSE06 often makes so wide a gap too narrow, by a few tenths of an eV or, in the widest, by over 2 eV, so levels may lie further from one edge or both than is given, and one just inside the true gap may be missed."]}, "run_times": {"this_property": ["Our DFT code, r²SCAN single point (6 atoms, 72 k-points): 8 s on 4 vCPUs (Intel Xeon).", "Our DFT code, HSE06 single point (6 atoms, 75 k-points): 8 s on 16 vCPUs (Intel Xeon).", "Our DFT code, r²SCAN single point with band energies (6 atoms, 245 k-points, bands at 4 k-points): 9 s on 4 vCPUs (Intel Xeon).", "Our DFT code, r²SCAN DFPT Γ-point phonons, permittivity and Born charges with their ground state (6 atoms, 72 k-points, further k-points of its own for the field's response): 15 s on 4 vCPUs (AMD EPYC).", "pydefect, finite-size charge corrections, 7 runs: 2 to 3 s each on 4 vCPUs (AMD EPYC), summing to 15 s.", "Its runs, timed or not, include those on the perfect crystal, and the semilocal search for the defect's structures."]}}